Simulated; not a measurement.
{"formula": "Sr5(PO4)3Br", "space_group": "P6_3/m", "property": "electric field gradients and quadrupole couplings", "method": {"name": "r²SCAN", "program": "dft", "known_error": "In our tests on 74 crystals, 83 quadrupole couplings of various elements lay typically 10% from the measured ones, and within 25% four times in five, though small ones can be far off."}, "notes": ["The gradients are for atoms at rest. Vzz is the tensor's principal value of largest size. A coupling is the size of eQVzz/h, for the isotope's tabulated quadrupole moment Q (Stone, IAEA, INDC(NDS)-0833, 2021). A site's number counts its element's sites in the structure's order.", "The remaining notes are on the crystal's structure and ground state.", "The gap in r²SCAN is typically 20 to 30% too narrow, by our tests."], "structure": {"cell": {"a": 9.993, "c": 7.205}, "sites": [["Sr", "4f", "1/3", "2/3", 0.0019], ["Sr", "6h", 0.0066, 0.2633, 0.25], ["P", "6h", 0.4098, 0.3724, 0.25], ["O", "6h", 0.1394, 0.6564, 0.25], ["O", "6h", 0.5354, 0.1244, 0.25], ["O", "12i", 0.0909, 0.3595, 0.5762], ["Br", "2b", 0, 0, 0]], "relaxed_in": "r²SCAN", "starting_structure": "a measured one from the Crystallography Open Database"}, "values": {"sites": {"Sr1": {"Vzz_1e21_V_per_m2": -2.2, "asymmetry": 0.0, "isotope": "87Sr", "quadrupole_coupling_size_MHz": 16.2, "highest_NQR_line_MHz": 2.7}, "Sr2": {"Vzz_1e21_V_per_m2": -6.3, "asymmetry": 0.63, "isotope": "87Sr", "quadrupole_coupling_size_MHz": 46.5, "highest_NQR_line_MHz": 7.49}, "P": {"Vzz_1e21_V_per_m2": 0.71, "asymmetry": 0.29}, "O1": {"Vzz_1e21_V_per_m2": 8.33, "asymmetry": 0.23, "isotope": "17O", "quadrupole_coupling_size_MHz": 5.16, "highest_NQR_line_MHz": 1.53}, "O2": {"Vzz_1e21_V_per_m2": 7.74, "asymmetry": 0.09, "isotope": "17O", "quadrupole_coupling_size_MHz": 4.79, "highest_NQR_line_MHz": 1.43}, "O3": {"Vzz_1e21_V_per_m2": 7.85, "asymmetry": 0.09, "isotope": "17O", "quadrupole_coupling_size_MHz": 4.86, "highest_NQR_line_MHz": 1.46}, "Br": {"Vzz_1e21_V_per_m2": 4.36, "asymmetry": 0.0, "Vzz_axis": "along c", "isotope": "79Br", "quadrupole_coupling_size_MHz": 32.6, "highest_NQR_line_MHz": 16.3}}}, "ground_state": {"method": "r²SCAN", "program": "dft", "energy_above_hull_meV_per_atom": 0, "magnetic_order": "none"}, "notes_on_the_results": {"notes": ["By Löwdin's projections, Br's p orbital along the axis of Vzz holds 1.78 electrons, and the two across it 1.79 each on average. These counts move charge from anions to cations, so they compare only between sites with like neighbours, and to about 0.03 electron. In our tests an imbalance of under 0.2 electron followed the gradient poorly."]}, "run_times": {"this_property": ["r²SCAN single point with electric field gradients (42 atoms, 80 k-points): 13 s on 16 vCPUs (AMD EPYC).", "r²SCAN single point (42 atoms, 80 k-points): 19 s on 16 vCPUs (AMD EPYC).", "Together these used 8.5 vCPU-minutes."]}}